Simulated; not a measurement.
{"formula": "In4Sn3Bi2", "space_group": "C2/m", "property": "Bader charges", "method": {"name": "r²SCAN+rVV10, with Bader's analysis of the density", "program": "our DFT code", "known_error": "In our tests on over 100 crystals, our DFT code's and VASP's mean charges of an element differed by 0.01 e in the median, and by about 0.3 e at most, in perchlorates, where our DFT code's match a calculation with all the electrons."}, "notes": ["Sites are numbered by element in the order of the structure's list, and are given only where an element's atoms differ by 0.05 e or more.", "A Bader charge is not an oxidation state: in a salt it's usually smaller, and in an alloy it also counts how the atoms share the space.", "Our own script averages the atoms' charges, and gives any maximum of the density on a bond between two like atoms of a non-metal or metalloid to those atoms.", "Electrons between the atoms, as in an electride, count as an atom's unless the density has a maximum there.", "The values leave out spin–orbit coupling."], "values": {"mean_charges_e": {"In": 0.15, "Sn": -0.08, "Bi": -0.17}, "charges_of_unlike_sites_e": {"In1": 0.11, "In2": 0.18, "Sn1": -0.15, "Sn2": -0.05}, "mean_basin_volumes_Å3": {"In": 25.6, "Sn": 28.9, "Bi": 33.9}}, "structure": {"cell": {"a": 7.116, "b": 5.42, "c": 13.597, "beta": 101.58}, "sites": [["In", "4i", 0.1682, 0, 0.4485], ["In", "4i", 0.4112, 0, 0.0999], ["Sn", "2a", 0, 0, 0], ["Sn", "4i", 0.4942, 0, 0.6571], ["Bi", "4i", 0.1574, 0, 0.7735]], "relaxed_in": "r²SCAN+rVV10", "starting_structure": "a calculated one from the Alexandria database"}, "ground_state": {"method": "r²SCAN+rVV10", "program": "our DFT code", "energy_above_hull_meV_per_atom": 81, "magnetic_order": "none"}, "run_times": {"this_property": ["Our DFT code, r²SCAN+rVV10 single point with Bader charges (9 atoms, 363 k-points): 14 s on 16 vCPUs (AMD EPYC)."]}}